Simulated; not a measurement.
{"formula": "Cs5NiAs2", "space_group": "Cmcm", "property": "electric field gradients and quadrupole couplings", "method": {"name": "r²SCAN+rVV10", "program": "dft", "known_error": "In our tests on 74 crystals, none a known magnet or with a U, 83 quadrupole couplings lay typically 10% from the measured ones, but small ones can be far off, and in four salts with nearly degenerate d orbitals Fe's Mössbauer splittings were mostly 1.6 to 3 times too large."}, "notes": ["The gradients are those of the magnetic state, whose order, uneven filling of the orbitals or slight distortion can give a site a gradient or an asymmetry that the structure's symmetry forbids.", "The remaining notes are on the crystal's structure and ground state.", "r²SCAN+rVV10 can give a metal moments that are too large, or that the real one lacks, and can choose the wrong order."], "caution": "Some of these results are doubtful; see the notes after them.", "values": {"sites": null}, "structure": {"cell": {"a": 6.166, "b": 10.703, "c": 19.567}, "sites": [["Cs", "4c", 0, 0.1571, 0.25], ["Cs", "8f", 0, 0.1672, 0.0507], ["Cs", "8f", 0, 0.4954, 0.1509], ["Ni", "4c", 0, 0.8239, 0.25], ["As", "8f", 0, 0.1716, 0.633]], "relaxed_in": "r²SCAN+rVV10", "starting_structure": "a calculated one, made by putting other elements into a structure from the Materials Project or the Crystallography Open Database and relaxing it with the learned potential PET-OMat"}, "ground_state": {"method": "r²SCAN+rVV10", "program": "dft", "energy_above_hull_meV_per_atom": 43, "magnetic_order": "antiferromagnetic", "kind_of_order_is_decided_in_this_method": false}, "notes_on_the_results": {"notes": ["The gradients are for atoms at rest. Vzz is the tensor's principal value of largest size, in 10²¹ V/m², and η its asymmetry. C_Q is the size of eQVzz/h, for ⁷⁵As, which has spin 3/2 and Q = +311 mb (Stone, IAEA, INDC(NDS)-0833, 2021). A site's number counts its element's sites in the structure's order. None is given as a value, since a gradient at As didn't settle.", "The gradient at As didn't settle, since its Vzz of about −4.93 changes by 1.93 on a coarser mesh of k-points.", "Vzz at other sites: Cs1 +7.67, Cs2 −3.53, Cs3 +15.4, Ni −6.86. Vzz at Ni is unsure, since it changes much with the k-points.", "At another element's site that isn't called unsure, a coarser mesh of k-points may change the gradient by up to a quarter, or by 0.04 × 10²¹ V/m² where it is small.", "The remaining notes are on the crystal's structure and ground state.", "The crystal's relaxation began in space group P6_3/mmc with 16 atoms in the primitive cell, and didn't keep that symmetry.", "The magnetic order is undecided, since the lowest states are too close to rank with confidence.", "Against the structure on which the magnetic orders were first compared, the lowest one's relaxation shifts atoms by up to 0.10 Å.", "The ground state's bands, in r²SCAN+rVV10, touch or overlap only slightly, and that functional can close a real gap."]}, "run_times": {"this_property": ["r²SCAN+rVV10 single point with electric field gradients, 2 runs (32 atoms, spin-polarised): 11 min (48 k-points) and 15 min (84 k-points) on 16 vCPUs (Intel Xeon)."]}}